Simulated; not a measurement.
{"formula": "Rb2MnO4", "space_group": "Pnma", "property": "lattice thermal conductivity", "of": {"temperature_K": 600}, "method": {"name": "the phonons' Boltzmann equation with three-phonon, four-phonon and isotope scattering but none by spins, and wave-like tunnelling between branches, on forces from r²SCAN+U", "program": "The DFT code, phono3py 4.13 and FourPhonon 1.3, with our own scripts for the force constants", "known_error": "Our test against measurement left out runs that failed such a check."}, "notes": ["The crystal is taken as perfectly ordered, and any mixing of its elements on one kind of site, as in a solid solution, would usually lower the conductivity, and greatly if their masses differ widely.", "The forces are those of the ferromagnetic state that was calculated, at 0 K. Heat that the spins carry is left out, and so is their scattering of phonons. That scattering would lower the lattice's part, above all where the spins are disordered. In our test at 300 K, MnF₂, MnO and MnTe, and NiO and Fe₂O₃ with a U, came out at 0.7 to 1.4 times their measured conductivities, but Cr₂O₃ at 3.4 times.", "An element's sites are numbered in the order in which the structure lists them.", "Wavevectors q are in the reciprocal axes of the conventional cell.", "The remaining notes are on the crystal's structure and ground state.", "In our tests on oxides, the gap in r²SCAN with a U missed measured ones by 0.5 eV on average, and was about as often too wide as too narrow.", "r²SCAN+U can choose the wrong magnetic order, or give one to a crystal that really has none."], "caution": "Some of these results are doubtful; see the notes after them.", "values": {"conductivity_W_per_m_K": null}, "structure": {"cell": {"a": 7.993, "b": 6.024, "c": 10.67}, "sites": [["Rb", "4c", 0.0163, 0.25, 0.1951], ["Rb", "4c", 0.3338, 0.25, 0.9094], ["Mn", "4c", 0.2661, 0.25, 0.579], ["O", "4c", 0.2066, 0.25, 0.4314], ["O", "4c", 0.4705, 0.25, 0.5848], ["O", "8d", 0.1901, 0.0294, 0.6487]], "relaxed_in": "r²SCAN+U (U = 1.7 eV on Mn)", "starting_structure": "a calculated one from the Materials Project"}, "ground_state": {"method": "r²SCAN+U", "program": "dft", "energy_above_hull_meV_per_atom": 0, "magnetic_order": "ferromagnetic", "kind_of_order_is_decided_in_this_method": false}, "notes_on_the_results": {"notes": ["Those differ slightly, which adds to the error of any difference between the runs, and can by itself fail a check.", "The conductivity isn't settled, since the fitted force constants miss the harmonic forces by 6.0%, where the limit is 5%. That is a failure of the fit, which in a magnet or a metal can come of the electrons changing their state as the atoms move.", "Its phonons' widths are on average 56.8% of their frequencies, counting none as over 100%, where we trust this perturbation theory only up to 8%. Without four-phonon scattering, whose calculated rates are unsure once they are so high, the mean width would be 8.8%. The solution itself came to 0.56 W/(m K), as a mean over directions. That and the figures below may be far off, and count as no values. In our tests, crystals that were too anharmonic mostly came out at 0.4 to 0.9 times their measured conductivities, but CuI at 4 times. The force constants were fitted to the forces in 48 randomly displaced supercells, without the long-range forces of Born charges, which couldn't be calculated.", "By direction, the solution came to 0.57 W/(m K) along a, 0.58 along b and 0.55 along c.", "The heat capacity is 2.09 MJ/(m³ K). In displacements as large as classical thermal motion's, the cubic forces are 29% of the harmonic ones. The strongest bonds set that figure, which says little of a loosely held atom. Over all the modes, most of which carry little heat, the phonons' widths are on average 56.8% of their frequencies, and would be 8.8% without four-phonon scattering. Four-phonon collisions make 54% of the scattering of those that carry the heat.", "Half of the heat is carried by phonons below 31 cm⁻¹, and nine tenths below 78, in a spectrum that reaches 917 and whose widest gap runs from 393 to 826. Half is carried by free paths of over 1.2 nm, in modes that hold 0.53% of the heat capacity. Half is carried by phonons that are faster than 1.8 km/s, and half by those that live longer than 0.60 ps. These medians follow whichever modes still carry the heat, so more scattering can raise them.", "By frequency, in steps of 20 cm⁻¹ from zero, the shares of the heat are 29, 40, 15, 6, 2, 1, 1 and 0%, with 5% above 160. By branch, counted from the lowest at each wavevector, the first 6 carry 27, 31, 14, 4, 4 and 1%, and the other 78 together 19%.", "These are the 8 modes with the largest shares of the heat on this mesh of 175 wavevectors, each with its number of equivalent wavevectors, its frequency, speed and lifetime, and their joint share: branch 2 at q = (1/5, 0, 0), ×2, 16 cm⁻¹, 2.0 km/s, 3.9 ps, 6.0%; branch 2 at q = (1/5, 0, 1/5), ×4, 20 cm⁻¹, 2.1 km/s, 1.8 ps, 4.6%; branch 2 at q = (0, 1/7, 0), ×2, 19 cm⁻¹, 2.2 km/s, 2.1 ps, 3.9%; branch 3 at q = (0, 0, 1/5), ×2, 20 cm⁻¹, 3.2 km/s, 1.4 ps, 3.8%; branch 3 at q = (1/5, 0, 0), ×2, 32 cm⁻¹, 3.5 km/s, 0.78 ps, 3.8%; branch 2 at q = (0, 0, 1/5), ×2, 11 cm⁻¹, 1.8 km/s, 4.1 ps, 3.4%; branch 1 at q = (1/5, 0, 0), ×2, 13 cm⁻¹, 1.8 km/s, 2.5 ps, 3.0%; branch 1 at q = (1/5, 1/7, 1/5), ×8, 20 cm⁻¹, 2.0 km/s, 0.62 ps, 2.6%. The modes nearest Γ also stand for the longer waves that the mesh misses, so their shares, and those of the lowest frequencies, depend on the mesh. The four-phonon rates are sampled at random, so the lifetime and share of a mode that is scattered mostly that way can be far off.", "It would be 23% higher without four-phonon scattering, the same with one isotope of each element, and the same by relaxation times, which treat every collision as resisting the flow. Tunnelling between modes gives 91% of it, or 0.51 W/(m K), which is left out of the shares of the heat above. In grains of 100 nm, whose walls scatter every phonon, it is 0.56 W/(m K), or 100% as much. That includes 0.51 W/(m K) of tunnelling, which was calculated again with the walls' scattering added to the modes' widths. Of the heat in those grains, tunnelling aside, half is carried below 31 cm⁻¹ and nine tenths below 78, and the lowest three branches carry 71%. With tunnelling, the conductivity within such a grain is 0.57 W/(m K) along a, 0.57 along b and 0.54 along c. Tunnelling isn't calculated again for the mean values without four-phonon scattering and with one isotope of each element, but is held at 0.51 W/(m K).", "By the fitted force constants, the lowest optical mode at Γ is 33 cm⁻¹, with 59% of its kinetic energy on Rb (36% on Rb2 and 23% on Rb1) and 31% on O (19% on O3); and the lowest mode of the waves that double the cell, at q = (0, 0, 1/2), is 26 cm⁻¹, moving the atoms mostly along b, with 53% of its kinetic energy on Rb (29% on Rb2 and 25% on Rb1), 27% on O (14% on O3) and 20% on Mn. Under 40 cm⁻¹ the fit can be off by tens of cm⁻¹, and can hide a weak instability. A mode can be low because its atoms are heavy, so these shares needn't show which atom is held most loosely.", "At 600 K its phonons are strongly damped. Heat then also shifts their frequencies, which is left out, and can change the value by a third or more. The widths and the four-phonon share may be too high, and the conductivity too low, since the crystal has stiff bonds, with phonons up to 917 cm⁻¹, and where such bonds swing, as in a molecular ion, this method can overstate four-phonon scattering.", "A separate calculation of its harmonic spectrum, by frozen waves, found no imaginary mode at its own wavevectors.", "The remaining notes are on the crystal's structure and ground state.", "The magnetic order is undecided, since the lowest states are too close to rank with confidence.", "The gap depends on the order: in r²SCAN+U and on the same k-points, another state, with opposed spins and no net moment, has a gap that is 0.27 eV wider."]}, "run_times": {"this_property": ["Drawing of randomly displaced supercells: 2 s on 4 vCPUs (AMD EPYC).", "r²SCAN+U single point, 32 runs (spin-polarised): from 5.4 min (84 atoms, 16 k-points) to 38 min (140 atoms, 12 k-points) on 16 vCPUs (AMD EPYC), summing to 8.6 h.", "r²SCAN+U single point, 7 runs (spin-polarised): from 10 min (140 atoms, 2×2×2 k-mesh) to 53 min (140 atoms, 40 k-points) on 32 vCPUs (AMD EPYC), summing to 2.2 h.", "r²SCAN+U single point, with its SCF unconverged, 10 runs (spin-polarised): from 25 min (84 atoms, 12 k-points) to 2.2 h (112 atoms, 12 k-points) on 16 vCPUs (AMD EPYC), summing to 14 h.", "r²SCAN+U single point, with its SCF unconverged, 6 runs (spin-polarised): from 29 min (140 atoms, 2×2×2 k-mesh) to 5.4 h (140 atoms, 40 k-points) on 32 vCPUs, summing to 9.7 h.", "r²SCAN+U single point, 14 runs (spin-polarised): from 56 min (112 atoms, 12 k-points) to 4.3 h (84 atoms, 48 k-points) on 32 vCPUs, summing to 31 h.", "r²SCAN+U single point, out of memory (140 atoms, 40 k-points, spin-polarised): 36 s on 32 vCPUs (Intel Xeon).", "PBEsol+U single point, 2 runs (28 atoms, 24 k-points, spin-polarised): 28 to 29 s each on 4 vCPUs (AMD EPYC).", "PBEsol+U single point, 2 runs (28 atoms, spin-polarised): 19 s (80 k-points) and 26 s (96 k-points) on 16 vCPUs (AMD EPYC).", "PBEsol+U search for the lowest filling of the orbitals (28 atoms, 8 k-points, spin-polarised, light settings): 6.4 min on 4 vCPUs (AMD EPYC).", "PBEsol+U relaxation (28 atoms, 54 k-points, spin-polarised, 6 steps): 32 s on 16 vCPUs (AMD EPYC).", "PBEsol+U single point with band energies, 2 runs (28 atoms, 80 k-points, spin-polarised): 17 s (bands at 4 k-points) and 31 s (bands at 68 k-points) on 16 vCPUs (AMD EPYC).", "phono3py and FourPhonon, phonon Boltzmann transport with three-phonon scattering and randomly sampled four-phonon processes, after a fit of force constants to given forces (28 atoms, 175 three-phonon q-points): 4.2 min on 16 vCPUs (Intel Xeon).", "Together these used 1753 vCPU-hours."]}}